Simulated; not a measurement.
{"formula": "MnNiPd3", "space_group": "Cmcm", "property": "Bader charges", "method": {"name": "r²SCAN, with Bader's analysis of the density", "program": "our DFT code", "known_error": "In our tests on over 100 crystals, our DFT code's and VASP's mean charges of an element differed by 0.01 e in the median, and by about 0.3 e at most, in perchlorates, where our DFT code's match a calculation with all the electrons."}, "notes": ["Sites are numbered by element in the order of the structure's list, and are given only where an element's atoms differ by 0.05 e or more.", "A Bader charge is not an oxidation state: in a salt it's usually smaller, and in an alloy it also counts how the atoms share the space.", "Our own script averages the atoms' charges, and gives any maximum of the density on a bond between two like atoms of a non-metal or metalloid to those atoms.", "Electrons between the atoms, as in an electride, count as an atom's unless the density has a maximum there.", "The remaining notes are on the crystal's structure and ground state.", "r²SCAN can give a metal moments that are too large, or that the real one lacks, and can choose the wrong order."], "values": {"mean_charges_e": {"Mn": 0.91, "Ni": 0.16, "Pd": -0.36}, "charges_of_unlike_sites_e": {"Pd1": -0.28, "Pd2": -0.51, "Pd3": -0.29}, "mean_basin_volumes_Å3": {"Mn": 10.4, "Ni": 11.6, "Pd": 16.0}}, "structure": {"cell": {"a": 3.895, "b": 18.463, "c": 3.895}, "sites": [["Mn", "4c", 0, 0.1513, 0.25], ["Ni", "4c", 0, 0.3484, 0.25], ["Pd", "4c", 0, 0.5545, 0.25], ["Pd", "4c", 0, 0.7501, 0.25], ["Pd", "4c", 0, 0.9445, 0.25]], "relaxed_in": "r²SCAN", "starting_structure": "a calculated one from the Alexandria database"}, "ground_state": {"method": "r²SCAN", "program": "our DFT code", "energy_above_hull_meV_per_atom": 47, "magnetic_order": "antiferromagnetic"}, "run_times": {"this_property": ["Our DFT code, r²SCAN single point with Bader charges (20 atoms, 324 k-points, spin-polarised): 76 s on 16 vCPUs (AMD EPYC)."]}}